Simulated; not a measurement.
{"formula": "In2Ti2O7", "space_group": "C2/m", "property": "point defect", "of": {"defect": "Co on In's site"}, "method": {"name": "HSE06 supercell at one k-point, with the atoms held where r²SCAN left them after a search in PBEsol, and corrected for its size", "program": "VASP 6.6.1, with our DFT code for the band gap and the permittivities, and pydefect 0.10.1 for the correction", "known_error": "Twelve levels of V to Ni in five semiconductors, none an oxide or halide, lay 0.2 eV too near the valence band on average and up to 0.75."}, "notes": ["Charges from +4 to −2 were calculated, in a supercell of 66 atoms whose images lie 10.4 Å apart. There, at one mean-value k-point, away from Γ, VASP relaxed 39 defect structures with PBEsol, and then, with r²SCAN, the best at each charge that the defect held. A relaxation stops, often at its first step in the second functional, once it is predicted to gain under 4 meV more in the first or 8 meV in the second, and that gain is counted. One that runs out of steps may have up to 50 meV left. The size correction (after Kumagai and Oba) uses a static permittivity of 10.6 to 18.1 by axis.", "An electron that might trap itself beside it wasn't sought.", "The remaining notes are on the crystal's structure and ground state.", "In a wide-gap oxide of Ti, V, Nb, Ta, Mo or W, the gap in r²SCAN is typically 0 to 15% below the measured edge of absorption, by our tests."], "caution": "Some of these results are doubtful; see the notes after them.", "values": {"stable_charges": null, "transition_levels": null}, "structure": {"cell": {"a": 6.493, "b": 9.064, "c": 5.208, "beta": 100.72}, "sites": [["In", "4g", 0, 0.3117, 0], ["Ti", "4i", 0.2501, 0, 0.3994], ["O", "2c", 0, 0, 0.5], ["O", "4i", 0.429, 0, 0.7271], ["O", "8j", 0.2322, 0.1699, 0.2062]], "relaxed_in": "r²SCAN", "starting_structure": "a calculated one, made by putting other elements into a structure from the Materials Project or the Crystallography Open Database and relaxing it with the learned potential PET-OMat"}, "ground_state": {"method": "r²SCAN", "program": "our DFT code", "energy_above_hull_meV_per_atom": 33, "magnetic_order": "none"}, "notes_on_the_results": {"notes": ["VASP then ran HSE06 on seven of the defect's structures and on the perfect cell, with the atoms held. Those are the states that were stable in r²SCAN or might become so, with any other spin that lay lowest in PBEsol but that neither of the two could hold, and the hybrid hasn't tested any other charge. The valence-band top is the perfect cell's highest level, moved by r²SCAN's step from its k-point to the true top, and the gap of 4.9 eV is HSE06's by our DFT code.", "Its levels in HSE06 aren't settled, since not every run finished soundly.", "Counting from the valence-band top, the study from r²SCAN's energies, in the same gap, has (+3/+2) at 0.43 eV; (+2/+1) at 0.93 eV; (+1/0) at 1.24 eV; (0/−1) at 2.54 eV. Not all of that study's levels are settled.", "These further numbers aren't settled. By HSE06's own states, at +4, +3, +1, 0, −1 and −2, (+3/+1) lies 0.30 eV above the valence-band top, (+1/0) lies 0.45 eV above the valence-band top and (0/−1) lies 2.11 eV above the valence-band top."]}, "run_times": {"this_property": ["Our DFT code, r²SCAN single point (11 atoms, 64 k-points): 7 s on 4 vCPUs (AMD EPYC).", "Our DFT code, HSE06 single point with band energies (11 atoms, 36 k-points, bands at 5 k-points): 35 s on 16 vCPUs (AMD EPYC).", "Our DFT code, r²SCAN single point with band energies (11 atoms, 144 k-points, bands at 4 k-points): 9 s on 4 vCPUs (AMD EPYC).", "Our DFT code, r²SCAN DFPT Γ-point phonons, permittivity and Born charges with their ground state (11 atoms, 64 k-points, further k-points of its own for the field's response): 20 s on 16 vCPUs (AMD EPYC).", "pydefect, finite-size charge corrections, 49 runs: 1 to 4 s each on 4 vCPUs, summing to 1.8 min.", "Its runs, timed or not, include those on the perfect crystal, and the semilocal search for the defect's structures."]}}